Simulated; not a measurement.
{"formula": "Sr3YIn4", "space_group": "P4/mmm", "property": "plasma frequency and Fermi velocity", "method": {"name": "r²SCAN", "program": "The DFT code and BoltzTraP2 26.3.1", "known_error": "In our tests on 28 metals, its plasma frequencies missed the measured ones by 13% in the median and were mostly too high, most of all in the magnets Fe and FeSn, at 1.7 and 2.6 times the measured."}, "notes": ["BoltzTraP2 interpolated the bands from 546 irreducible k-points. The sums over the Fermi surface are at 300 K, without spin–orbit coupling. The plasma frequency is Drude's, unscreened. All electrons are taken to have one mean free path λ, which isn't calculated. Correlations that make electrons heavier are left out."], "values": {"plasma_frequency_eV": 4.35, "rms_fermi_velocity_1e5_m_per_s": 6.42, "resistivity_times_mean_free_path_1e-16_ohm_m2": 18.1, "lowest_plasma_frequency_eV": 3.67, "highest_plasma_frequency_eV": 4.66, "resistivity_times_mean_free_path_along_best_axis_1e-16_ohm_m2": 16.2, "resistivity_times_mean_free_path_along_worst_axis_1e-16_ohm_m2": 23.5}, "structure": {"cell": {"a": 3.959, "c": 16.062}, "sites": [["Sr", "1a", 0, 0, 0], ["Sr", "2g", 0, 0, 0.2601], ["Y", "1b", 0, 0, 0.5], ["In", "2h", 0.5, 0.5, 0.1293], ["In", "2h", 0.5, 0.5, 0.3949]], "relaxed_in": "r²SCAN", "starting_structure": "a calculated one from the Alexandria database"}, "ground_state": {"method": "r²SCAN", "program": "dft", "energy_above_hull_meV_per_atom": 22, "magnetic_order": "none"}, "notes_on_the_results": {"notes": ["The plasma frequency is 4.66 eV in the ab plane and 3.67 along c, with a root mean square of 4.35. On their own k-mesh, these sums have 0.55 states per eV and atom at the Fermi level.", "The resistivity times λ is 16.2 × 10⁻¹⁶ Ω m² in the ab plane and 23.5 along c, with a harmonic mean of 18.1."]}, "run_times": {"this_property": ["r²SCAN single point with band energies (8 atoms, 196 k-points, bands at 44 k-points): 16 s on 4 vCPUs (AMD EPYC).", "r²SCAN single point with band energies, 6 runs (8 atoms, 196 k-points): from 8 s (bands at 98 k-points) to 19 s (bands at 320 k-points) on 16 vCPUs (AMD EPYC), summing to 77 s.", "BoltzTraP2, band interpolation and Boltzmann transport, 4 runs (8 atoms, 8 bands): from 7 s (44 irreducible k-points) to 10 s (546 irreducible k-points) on 4 vCPUs (AMD EPYC), summing to 34 s.", "Together these used 24 vCPU-minutes."]}}